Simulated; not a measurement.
{"formula": "Sc3Cu2Zn", "space_group": "P4/mmm", "property": "relaxed structure and formation energy", "method": {"name": "r²SCAN", "program": "dft", "known_error": "On alloys and other crystals with few anions or none in our tests, it missed measured formation enthalpies by 0.05 eV per atom and volumes by 1.5% on average. Its competing phases and elements may have used any of our builds. Put on one zero, their energies agreed within 0.13 meV per atom in nine of ten, but about one magnetic run in fifty ended in another state."}, "notes": ["A learned potential took the relaxation's first steps, and DFT finished it. No distortion of lower symmetry was looked for, except any that an order of spins or orbitals brings, so the crystal may be unstable against one.", "The hull is built from a list of measured and predicted phases of these elements, in the same method. Most of those were relaxed by a learned potential and then loosely by DFT, which in a few left the potential's cell as it was.", "In our tests the cohesive energies of 22 transition metals missed by 0.4 eV per atom on average, and a compound carries its elements' errors in proportion.", "The states at the Fermi level are averaged over about 0.1 eV.", "A label such as Sc1 counts that element's sites, in the structure's order.", "The formation energy is relative to hcp Sc (ferromagnetic in r²SCAN, unlike the real metal; the moments lower that metal by about 40 meV per Sc atom), fcc Cu and hcp Zn.", "Our list of phases has no other structure of this formula, so none was compared."], "structure": {"cell": {"a": 3.259, "c": 9.868}, "sites": [["Sc", "1a", 0, 0, 0], ["Sc", "2g", 0, 0, 0.3252], ["Cu", "2h", 0.5, 0.5, 0.1659], ["Zn", "1d", 0.5, 0.5, 0.5]], "relaxed_in": "r²SCAN", "before_relaxation": {"source": "a calculated one from the Alexandria database", "space_group": "P4/mmm", "cell": {"a": 3.294, "c": 9.849}, "sites": [["Sc", "1a", 0, 0, 0], ["Sc", "2g", 0, 0, 0.3272], ["Cu", "2h", 0.5, 0.5, 0.166], ["Zn", "1d", 0.5, 0.5, 0.5]]}}, "values": {"formation_energy_eV_per_atom": -0.314, "energy_above_hull_meV_per_atom": 2, "cohesive_energy_eV_per_atom": 3.87, "band_gap_eV": 0.0, "states_at_fermi_level_per_eV_per_atom": 0.65, "unenhanced_sommerfeld_coefficient_mJ_per_K2_per_mol_of_atoms": 1.54, "density_g_per_cm3": 5.19, "volume_Å3_per_atom": 17.47, "magnetic_order": "none", "dimensions_of_bonding": 3, "is_polar": false, "nearest_neighbours_Å": {"Sc–Cu": 2.79, "Sc–Zn": 2.88}, "neighbours": {"Sc1": "8 Cu at 2.83 Å and 6 Sc (2 at 3.21 and 4 at 3.26 Å)", "Sc2": "4 Cu at 2.79 Å, 4 Zn at 2.88 Å and 6 Sc (1 at 3.21, 4 at 3.26 and 1 at 3.45 Å)", "Cu": "8 Sc (4 at 2.79 and 4 at 2.83 Å), 5 Cu (4 at 3.26 and 1 at 3.27 Å) and 1 Zn at 3.30 Å", "Zn": "8 Sc at 2.88 Å, 4 Zn at 3.26 Å and 2 Cu at 3.30 Å"}, "lowest_mixture_of_other_formulas": [{"formula": "ScCu", "space_group": "Pm-3m", "share_of_atoms": 0.667, "formation_energy_eV_per_atom": -0.27, "structure_is_from": "the Materials Project"}, {"formula": "ScZn", "space_group": "Pm-3m", "share_of_atoms": 0.333, "formation_energy_eV_per_atom": -0.407, "structure_is_from": "the Materials Project"}], "energy_above_that_mixture_meV_per_atom": 2}, "notes_on_the_results": {"notes": ["The relaxed crystal is itself among the listed phases, one from Alexandria.", "No lower state came from starting with parallel or opposed spins."]}, "run_times": {"relaxation_and_ground_state": ["The learned potential PET-MAD, first guess at the structure, which DFT may not use (6 atoms): 10 s on 4 vCPUs (AMD EPYC).", "r²SCAN single point, 14 runs: from 7 s (6 atoms, 384 k-points, light settings) to 25 s (12 atoms, 162 k-points, spin-polarised, light settings) on 4 vCPUs, summing to 3.0 min.", "r²SCAN relaxation (6 atoms, 384 k-points, 5 steps): 17 s on 4 vCPUs (AMD EPYC).", "r²SCAN relaxation (6 atoms, 864 k-points, 4 steps): 9 s on 16 vCPUs (AMD EPYC).", "r²SCAN single point with band energies (6 atoms, 432 k-points, bands at 205 k-points): 22 s on 4 vCPUs (AMD EPYC).", "Together these used 18 vCPU-minutes."]}}